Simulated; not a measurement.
{"formula": "C32H20Br4N6NiS4", "space_group": "P-1", "property": "orbital make-up of the electronic states", "method": {"name": "r²SCAN+rVV10, with Löwdin's projections of the states", "program": "our DFT code", "known_error": "In our tests on 61 crystals, our DFT code and VASP agreed within 0.05 eV on a centre and 1 point on a share nine times in ten, but another choice of orbitals often changes a share by 10 to 60% of itself, and typically moves a centre by 0.1 eV, or by 0.3 for an early metal's d and 0.7 for a metal's p."}, "notes": ["Our DFT code projects the states on free atoms' orbitals, made orthogonal by Löwdin's method, and our own script averages over energy, so counts and shares are approximate.", "A shell's centre is the mean energy of the middle 80% of its filled states, over all its element's atoms, and its marks are the means around their 10% and 90% points. Its count includes its share of the bonds, so a formally empty shell has one too.", "Energies are from the valence-band top, and states are counted down to −12 eV. A shell may have gaps between its marks, so its centre is a mean and needn't be a level. Weight in a distant band can pull a mark far out, and the centre too.", "The shares of the highest filled and the lowest empty state are means over any states that are degenerate with them. Those within 0.3 eV can differ, since a flatter band nearby can outweigh that state.", "The rest of the states lies in shells that aren't named, such as most elements' outer s, or in no orbital, as between the atoms. Most metals' empty p shells aren't projected on, so their neighbours' counts and shares take in part of that weight.", "These states are calculated without spin–orbit coupling, which would split Br 4p."], "caution": "Some of these results are doubtful; see the notes after them.", "structure": {"cell": {"a": 8.728, "b": 9.212, "c": 10.813, "alpha": 76.27, "beta": 78.59, "gamma": 83.98}, "sites": [["Ni", "1a", 0, 0, 0], ["C", "2i", 0.0591, 0.1426, 0.7086], ["C", "2i", 0.0692, 0.9394, 0.2754], ["C", "2i", 0.1039, 0.6981, 0.7206], ["C", "2i", 0.1272, 0.2313, 0.5897], ["C", "2i", 0.145, 0.946, 0.3772], ["C", "2i", 0.1516, 0.6061, 0.6337], ["C", "2i", 0.2127, 0.7784, 0.7479], ["C", "2i", 0.2859, 0.4368, 0.0655], ["C", "2i", 0.308, 0.5988, 0.5748], ["C", "2i", 0.3416, 0.3518, 0.1734], ["C", "2i", 0.343, 0.4118, 0.9425], ["C", "2i", 0.4124, 0.6826, 0.6037], ["C", "2i", 0.4588, 0.2391, 0.1577], ["C", "2i", 0.4617, 0.3008, 0.9299], ["C", "2i", 0.479, 0.8526, 0.7256], ["C", "2i", 0.4791, 0.7866, 0.9647], ["N", "2i", 0.1881, 0.3091, 0.4955], ["N", "2i", 0.214, 0.955, 0.4563], ["N", "2i", 0.3634, 0.7692, 0.6899], ["H", "2i", -0.0165, 0.7092, 0.7684], ["H", "2i", 0.0682, 0.5416, 0.6112], ["H", "2i", 0.1832, 0.851, 0.8158], ["H", "2i", 0.2932, 0.3714, 0.2688], ["H", "2i", 0.2963, 0.4761, 0.8593], ["H", "2i", 0.3478, 0.5293, 0.5056], ["H", "2i", 0.3868, 0.873, 0.9781], ["H", "2i", 0.4187, 0.9569, 0.7448], ["H", "2i", 0.4275, 0.1223, 0.3581], ["H", "2i", 0.4643, 0.3156, 0.4391], ["S", "2i", 0.1471, 0.041, 0.1237], ["S", "2i", 0.1433, 0.1424, 0.8416], ["Br", "2i", 0.1291, 0.5934, 0.0858], ["Br", "2i", 0.4511, 0.7283, 0.2385]], "relaxed_in": "r²SCAN+rVV10", "starting_structure": "a measured one from the Crystallography Open Database"}, "values": {"filled_shells": {"Ni 3d": {"electrons_per_atom": 8.7, "centre_eV": -1.91, "lower_mark_eV": -4.3, "upper_mark_eV": -0.6}, "C 2p": {"electrons_per_atom": 2.6, "centre_eV": -6.57, "lower_mark_eV": -10.4, "upper_mark_eV": -3.2}, "N 2p": {"electrons_per_atom": 3.2, "centre_eV": -5.48, "lower_mark_eV": -8.9, "upper_mark_eV": -3.6}, "H 1s": {"electrons_per_atom": 0.6, "centre_eV": -7.61, "lower_mark_eV": -10.3, "upper_mark_eV": -5.4}, "S 3p": {"electrons_per_atom": 4.2, "centre_eV": -3.53, "lower_mark_eV": -7.0, "upper_mark_eV": -1.2}, "Br 4p": {"electrons_per_atom": 5.0, "centre_eV": -3.91, "lower_mark_eV": -7.0, "upper_mark_eV": -2.3}}, "shares_within_0.3_eV_of_the_valence_band_top_percent": {"S 3p": 48, "Ni 3d": 35, "C 2p": 10, "N 2p": 4, "the rest": 2}, "shares_within_0.3_eV_of_the_conduction_band_bottom_percent": {"C 2p": 71, "N 2p": 21, "H 1s": 1, "S 3p": 1, "Br 4p": 1, "the rest": 4}, "shares_of_the_highest_filled_state_percent": {"S 3p": 49, "Ni 3d": 34, "C 2p": 10, "N 2p": 4, "Br 4p": 1, "the rest": 2}, "shares_of_the_lowest_empty_state_percent": {"C 2p": 70, "N 2p": 21, "S 3p": 2, "H 1s": 1, "Ni 3d": 1, "Br 4p": 1, "the rest": 4}}, "ground_state": {"method": "r²SCAN+rVV10", "program": "our DFT code", "energy_above_hull_meV_per_atom": 355, "magnetic_order": "none"}, "notes_on_the_results": {"notes": ["What a shell has below the lowest energy that is counted, as in the 2s bands of N, O and F, is left out, so its count can be short. That limit may run through a band here, so the marks and centres of C 2p and H 1s may depend on it.", "The remaining notes are on the crystal's structure and ground state.", "In our tests on crystals of molecules, so narrow a gap in r²SCAN+rVV10 was typically 40 to 50% narrower than HSE06's."]}, "run_times": {"this_property": ["Our DFT code, r²SCAN+rVV10 single point with density of states (67 atoms, 48 k-points, 294-point k-mesh for the density of states): 3.8 min on 16 vCPUs (AMD EPYC)."]}}